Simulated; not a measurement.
{"material": "amorphous Al₆₀Si₄₀ oxynitride with 8% N", "nominal_atomic_percent": {"Al": 22.77, "N": 4.96, "O": 57.08, "Si": 15.18}, "how_its_cells_were_made": "The learned potential PET-MAD-S 1.6 cooled 6 melts of about 101 atoms (starting temperature 3700 to 4300 K) at 82 to 95 K/ps, with its pressure corrected to DFT's, to 45% of their starting temperature, and then to 300 K in a few ps. VASP, in r²SCAN+rVV10 without spin, then relaxed each glass's atoms and volume at 0 K. Springs kept the hot anions from pairing. So fast a quench leaves more disorder than a real glass has, and the composition may really crystallise or unmix.", "cells": 6, "density": {"method": "The volume that VASP's r²SCAN+rVV10 gave after the learned potential's quench.", "known_error": "It was 4% from the measured density (root mean square) in 45 oxide glasses and dense films.", "g_per_cm3": 2.85}, "thermal_conductivity": {"method": "Calculated by the harmonic theory of Allen and Feldman, in r²SCAN+rVV10 without spin, by our plane-wave PAW DFT code. That relaxed each cell's atoms again at its volume, to 0.003 eV/Å, and found its force constants by perturbation theory, at 500 eV and Γ. They were interpolated to 4×4×4 wavevectors, with the long-ranged forces of the Born charges. A mode's diffusivity sums its couplings to the others by the heat flux, and we gave that sum's delta function a Gaussian's standard deviation of 1.5 meV, which is four spacings of the lower half of the modes. The modes have Bose–Einstein statistics, and the structure is frozen at every temperature. Anharmonicity, the long free paths of sound waves, any electrons' heat and a film's interfaces are left out.", "known_error": "It usually reads low, and it failed its check on films. For about 55 bulk oxide glasses at room temperature, it gave a median 0.8 of the measured value, and 0.65 to 1.1 for eight in ten. About a quarter of those were measured as diffusivities, which we multiplied by our own heat capacities. For 19 oxide and nitride films the median was 0.8 too, but that range was 0.5 to 1.6, and it predicted the changes between one laboratory's films no better than assuming none. In–Zn and In–Ga–Zn oxides read 0.45 to 0.75, and no oxide of Hf or Zr could be checked. Other temperatures are nearly unchecked, and the cold values can be much lower still, as Si₃N₄'s was at 100 K.", "numerical_tests": "In tests on three to fourteen oxide cells each, other k-points, a higher cutoff or HSE06 moved the value at 300 K by under 2%. Twice the atoms moved Al₂O₃'s by 2%, and SiO₂'s by −1 ± 8%. VASP's force constants, with our own sum, agreed within 3% in two cells.", "at_300_k_w_per_m_k": 1.19, "its_standard_error_over_the_cells": 0.02, "by_cell_at_300_k_w_per_m_k": {"1": 1.18, "2": 1.25, "3": 1.1, "4": 1.2, "5": 1.16, "6": 1.25}, "thermal_diffusivity_at_300_k_mm2_per_s": 0.546, "by_temperature_w_per_m_k": {"100 K": 0.495, "150 K": 0.753, "200 K": 0.944, "250 K": 1.08, "300 K": 1.19, "400 K": 1.33, "500 K": 1.41, "600 K": 1.46}}, "minimum_thermal_conductivity": {"method": "Cahill and Pohl's formula, for comparison, with the speeds of sound from Voigt's averages of VASP's r²SCAN+rVV10 elastic constants. For those a learned potential proposed how the ions follow a strain.", "known_error": "For about 75 oxides and nitrides, the value at 300 K was a median 1.0 times the measured one, and 0.7 to 1.6 for eight in ten. Such cells' Young's moduli average about a fifth under the measured ones, so the speeds are probably a tenth low.", "longitudinal_and_transverse_speeds_km_per_s": [7.24, 4.13], "at_300_k_w_per_m_k": 1.3, "at_high_temperature_w_per_m_k": 1.7}, "thermodynamics": {"method": "Our harmonic sums over the same r²SCAN+rVV10 modes of our DFT code, at constant volume.", "known_error": "They weren't checked against measurements. They leave out anharmonicity, expansion, the glass transition and the configurational entropy.", "heat_capacity_j_per_g_k": {"100 K": 0.236, "150 K": 0.401, "200 K": 0.545, "250 K": 0.664, "300 K": 0.762, "400 K": 0.904, "500 K": 0.995, "600 K": 1.05}, "vibrational_entropy_at_300_k_j_per_k_and_mole_of_atoms": 13.3, "zero_point_energy_mev_per_atom": 97.4}, "vibrations": {"method": "Our sums over the same harmonic r²SCAN+rVV10 modes and Allen–Feldman diffusivities of our DFT code, with the cells pooled. A participation ratio is 1 where all atoms share a mode's energy equally.", "known_error": "They weren't checked against measurements. In four cells of various glasses, VASP's wavenumbers agreed within about 5 cm⁻¹ (root mean square). So small a cell describes the lowest band poorly, and overstates a localised mode's participation ratio.", "columns": ["per cent of the modes", "their mean diffusivity in mm²/s", "per cent of the conductivity at 300 K", "their mean participation ratio at Γ", "per cent of the infrared intensity at Γ, by the Born charges of every cell"], "by_wavenumber_per_cm": {"0 to 100": [3.2, 1.122, 10.4, 0.36, 0.2], "100 to 200": [11.2, 0.744, 23.5, 0.49, 1.3], "200 to 300": [13.8, 0.645, 23.3, 0.48, 3.0], "300 to 400": [14.0, 0.534, 17.7, 0.48, 7.2], "400 to 500": [11.4, 0.43, 10.0, 0.46, 9.5], "500 to 600": [9.6, 0.381, 6.3, 0.39, 9.9], "600 to 700": [8.6, 0.335, 4.0, 0.36, 10.6], "700 to 800": [8.0, 0.268, 2.4, 0.3, 14.9], "800 to 900": [5.8, 0.209, 1.1, 0.18, 11.5], "900 to 1000": [4.9, 0.155, 0.5, 0.11, 9.8], "1000 to 1100": [5.1, 0.164, 0.4, 0.11, 11.6], "1100 to 1200": [3.8, 0.218, 0.3, 0.09, 9.1], "1200 to 1300": [0.6, 0.213, 0.0, 0.05, 1.5]}}, "dielectric_response": {"method": "Perturbation theory in r²SCAN+rVV10 by our DFT code, on a shifted 2×2×2 mesh, with the ions' part from the harmonic modes at Γ. One soft mode can dominate that part in a cell, so these are medians over every cell.", "known_error": "These weren't themselves checked against measurements. In 356 oxide cells both constants were a median 2% above those of a method in VASP, whose static constant erred by about 25% against measured oxides. That one was 1.6 to 1.8 times too high for five of nine films with much La or Zr, and only 0.4 to 0.6 of the four highest measured constants, those of Nb₂O₅, SrTa₂O₆, LaLuO₃ and a bismuth borate.", "electronic_dielectric_constant": 2.68, "static_dielectric_constant": 6.92, "mean_born_charges_e": {"Al": 2.75, "N": -2.06, "O": -1.77, "Si": 3.18}}, "run_times": ["r²SCAN+rVV10 relaxation, perturbation theory with a field and Allen–Feldman sums in our DFT code, 6 runs (100 to 103 atoms): 331 to 407 s each on 16 vCPUs (AMD EPYC)."]}